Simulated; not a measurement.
{"step": "Sc(Me-amd)Cp2* → Sc(Me-amd)(Cp)* + (Cp)*", "covered_by": "H*, 14 in the cell, or 6.9 a nm²", "abbreviations": {"Me-amd": "N,N'-dimethylacetamidinate, C4H9N2", "Cp": "cyclopentadienyl, C5H5"}, "face": "Al₃Sc(111)", "about": "Part of a network of reactions for the thermal atomic layer deposition of Al3Sc on itself. The slab was cut from the crystal at rev-vdW-DF2's lattice (a = 4.094 Å), and is 7.3 Å thick, with its lowest 50% of atoms held and Al and Sc outermost. In rev-vdW-DF2 it had the lowest surface energy of 9 endings of 5 low-index faces that aren't polar, each in its smallest cell, at chemical potentials midway between those of the film's equilibria with its two neighbouring solids. In rev-vdW-DF2's tests of this slab with Cl, CO and an adatom, a finer k-mesh than the energies' moved an energy of adsorption by up to 0.03 eV (2.3%), a wider cell (where the site was the same) by 0.04 eV (2.8%), and more held layers by 0.11 eV (7.6%), where the percentages are of those energies' mean size.", "method": "Plane-wave PAW DFT in our DFT code. rev-vdW-DF2 made the structures and vibrations, from starts that learned potentials proposed, and r²SCAN+rVV10, optB88-vdW and RPBE are single points on those structures. optB88-vdW is close kin to rev-vdW-DF2, so their agreement shows little. RPBE has no dispersion, so it binds large fragments too weakly, to the slab and to each other. A star marks what is adsorbed. Energies are electronic, with no zero-point energy unless they say so. PET-MAD ran with D3 dispersion. The slab is Al84Sc28, with its lowest 56 atoms held, in a cell of 2.03 nm² by 27.5 Å, with a dipole correction. Its k-mesh is 2×2 shifted for structures and 2×2 shifted for energies, which are extrapolated from a Gaussian smearing of 0.2 eV. Each energy had a search for lower electronic states. rev-vdW-DF2's also tested for a magnet, and the other methods have spin only where it found one. In a bond or a structure the slab's atoms are marked (s) and the layer's (l), and z is from the slab's highest atom under the layer alone. Atoms count as bonded within 1.22 times the sum of their covalent radii plus 0.1 Å, and hollows of different stacking aren't told apart. Wavenumbers are with the slab held still, so by the reduced mass the stretch of a bond to one of its atoms is too low, by up to about half where that atom is much the lighter. The layer is held still too, so the stretch of a heavy atom's bond to one of its light atoms can be several times too low. The layer's copies are spectators, and whatever the equation names is added to them. Every structure has that same count, which stay whole on the slab but are arranged anew, and its energy is taken against the layer alone, as its own search arranged it, which needn't be the lowest way. What is added can squeeze the spectators into the rest of a small cell, which can cost more than on a wide face at this coverage. Only a metal atom that is added, bare or in a complex, may bond to spectators, and not if one of its ligands is their like. Any other bond to one counts as another species, and so as another step. Whether such a layer would form, or last at a process's temperature, isn't tested here. Each reactant and product is at its lowest found, in a cell of its own with the whole layer. But Sc(Me-amd)Cp2* was sought by landing the free molecule, so a lower form may lie behind a barrier. A path may pass through such a form, and the values still count from the given one.", "the_layer_alone_in_rev-vdW-DF2": {"copies_by_their_bonds": {"H to 2 Al and 1 Sc": 14}}, "search": "The learned potential PET-MAD began 32 scans, tried tops in 64 further arrangements of the spectators, and refined the lowest. DFT tried 4 of its lowest paths, and a lower one may exist. Moves between sites, of the spectators too, are taken to be faster than the step.", "known_errors": ["Against 15 barriers of small molecules on Ru, Rh, Ir and NiAl, derived from measurements (three are those of functionals that match molecular beams, one of them RPBE), the mean absolute error was 0.41 eV (46% of the mean size) in rev-vdW-DF2, 0.50 (55%) in r²SCAN+rVV10, 0.35 (39%) in optB88-vdW and 0.16 (18%) in RPBE. On average rev-vdW-DF2 put the 7 from the gas 0.56 eV (77%) too low, the 5 splittings on the surface 0.29 eV (31%) too low and the 3 recombinations 0.28 eV (22%) too high. In rev-vdW-DF2, 29 differences between them of over 0.2 eV (0.87 on average) were 58% off, and 86% had the right sign. So rev-vdW-DF2 missed our pass mark (0.2 eV and 25%, with differences under 50% off and 85% right in sign). RPBE met it. Trends between faces are barely tested. No measured case had a halogen, a precursor or a large ligand, or was on Mo or a silicide.", "In all 26 whole reactions that were checked against tabulated enthalpies (of metal halides, carbonyls and RuO₄), all four methods put the way from the gaseous precursor to the film too far uphill, by a mean 1.6 to 1.9 eV a molecule (47% to 57% of the mean size). Their spread doesn't show this error, and how it's shared among the steps is unknown.", "That check is of clean faces. Among spectators only two values were checked, water's binding among O on Ru and CO's barrier to burning among O on Rh (with 0.44 of a layer, against the measured 0.5), and the mean absolute error was 0.18 eV (20% of the mean size) in rev-vdW-DF2, 0.33 (37%) in r²SCAN+rVV10, 0.18 (21%) in optB88-vdW and 0.27 (30%) in RPBE. These are too few for a pass.", "A lower arrangement may exist. A fragment that is no step's reactant has seldom had such a start.", "Of 161 random states and tops on covered faces, a search twice as long from another seed found one lower by over 0.1 eV for 29 (18%), by 1.12 eV at most, and only a higher one for 25. It found one for 1 of the 2 that had none.", "In 14 random cases with no spin in the narrower cells, VASP's r²SCAN+rVV10 gave the saddles' heights over their two ends within 0.008 eV of this program's on average (1.0% of their mean size), and 0.04 eV at worst."], "outcome": "On the lowest proposed path DFT found no saddle, and its start relaxed straight to the products. The top is no stationary point: DFT relaxed it with its reacting coordinates held where PET-MAD's path was highest, and with springs on any other bond within the adsorbate that was about to part.", "top_above_the_reactants_eV": {"covered": {"rev-vdW-DF2": 0.65, "r²SCAN+rVV10": 0.78, "optB88-vdW": 0.68, "RPBE": 1.25, "range": "0.60 eV, 71% of their mean size (0.13 eV without RPBE)"}}, "top_above_the_free_molecule_eV": {"covered": {"rev-vdW-DF2": -0.27, "r²SCAN+rVV10": -0.15, "optB88-vdW": -0.41, "RPBE": 1.59, "range": "2.00 eV, 331% of their mean size (0.26 eV without RPBE)", "signs": "differ, but only by RPBE's"}}, "rates": {"about": "By transition-state theory, at kT/h over the highest in free energy of the top and the two sides, with no tunnelling, diffusion or count of equivalent paths. Where two fragments meet, a constant is per site, and is to be multiplied by both coverages. The adsorbate's atoms vibrate harmonically on a rigid slab, with imaginary modes and those under 50 cm⁻¹ raised to that, which understates the entropy of what is loosely bound. They leave out the layer's own vibrations and the entropy of its arrangements. The products apart have no energy here, so no rise to them is counted.", "°C": [200, 300, 400], "forward": {"rev-vdW-DF2_zero_point_change_to_the_top_eV": 0.0, "rev-vdW-DF2_prefactor_over_the_top_at_300_°C_per_s": "1.2e+11", "log10_rate_constant_per_s": {"rev-vdW-DF2": [4.2, 5.4, 6.2], "r²SCAN+rVV10": [2.7, 4.2, 5.2], "optB88-vdW": [3.8, 5.1, 5.9], "RPBE": [-2.2, 0.1, 1.7], "range": [6.4, 5.3, 4.5], "range_without_RPBE": [1.5, 1.2, 1.0]}}, "from_the_gas": {"about": "Of an ideal gas that is trapped at every collision, and then either leaves or takes this step, on 15 sites a nm². It assumes a free way to where the path begins, which may be a ready hole in the layer, so the real chance may be orders of magnitude lower.", "collisions_per_site_and_s_at_10_Pa": [5000.0, 4500.0, 4200.0], "log10_chance_per_collision_if_the_way_in_is_free": {"rev-vdW-DF2": [-5.3, -5.7, -5.9], "r²SCAN+rVV10": [-6.7, -6.8, -6.8], "optB88-vdW": [-3.8, -4.5, -4.8], "RPBE": [-25.1, -22.0, -19.8], "range": [21.3, 17.5, 15.0], "range_without_RPBE": [2.9, 2.3, 2.0]}}}, "in_rev-vdW-DF2": {"apart": {"Sc(Me-amd)Cp2*": "C to 1 Sc"}, "along_the_path": {"top": {"eV_against_the_top_on_the_structures_mesh": 0.0, "parting_Sc1–C19_Å": 2.52, "bonded": "C to 1 Sc (×5)"}, "after": {"eV_against_the_top_on_the_structures_mesh": -0.8, "parting_Sc1–C19_Å": 3.55, "bonded": "Sc to 1 Al and 1 Sc; N to 1 Sc; C to 1 Sc (×5); Sc to a spectator's H"}}, "at_the_top": {"bonds_to_the_slab_Å": {"C17–Sc(s)": [2.48], "C19–Sc(s)": [2.5], "C21–Sc(s)": [2.56], "C23–Sc(s)": [2.58], "C25–Sc(s)": [2.55]}, "own_bonds_Å": {"Sc1–N6": 2.17, "C2–N6": 1.46, "Sc1–C7": 2.53, "N6–C7": 1.35, "C7–C8": 1.5, "Sc1–N12": 2.14, "C7–N12": 1.34, "N12–C13": 1.45, "Sc1–C17": 2.55, "Sc1–C19": 2.52, "C17–C19": 1.44, "C19–C21": 1.42, "C21–C23": 1.42, "C17–C25": 1.42, "C23–C25": 1.42, "Sc1–C27": 2.48, "Sc1–C29": 2.48, "C27–C29": 1.42, "Sc1–C31": 2.47, "C29–C31": 1.42, "Sc1–C33": 2.46, "C31–C33": 1.42, "Sc1–C35": 2.47, "C27–C35": 1.42, "C33–C35": 1.42}, "bader_charge_e": -0.13, "bader_charges_e": {"Sc1": 1.78, "C2": 0.34, "N6": -1.2, "C7": 0.95, "C8": 0.0, "N12": -1.22, "C13": 0.35, "C17": -0.3, "C19": -0.3, "C21": -0.13, "C23": -0.12, "C25": -0.13, "C27": -0.14, "C29": -0.15, "C31": -0.15, "C33": -0.14, "C35": -0.15}, "work_function_eV": {"the_layer_alone": 4.2, "with_it": 3.28}, "wavenumbers_cm-1": "25i 26 35 54 56 69 74 81 91 97 111 118 125 159 164 193 217 219 223 236 263 265 274 307 313 342 353 376 533 546 569 573 594 603 606 715 736 757 780 782 787 792 809 815 828 833 834 856 876 887 933 983 999 1005 1009 1012 1037 1049 1050 1054 1069 1077 1086 1094 1112 1123 1135 1178 1247 1248 1333 1337 1338 1358 1359 1362 1389 1404 1407 1409 1412 1426 1428 1430 1438 1443 1448 1452 1485 2886 2891 2933 2941 2945 2980 2997 3007 3011 3012 3045 3117 3118 3127 3131 3134 3137 3144 3147", "to_the_nearest_spectators_Å": ["H15–H(l) 2.31", "H18–H(l) 2.34", "H9–H(l) 2.82"], "structure_Å": "Sc1 0.00 0.00 3.68; C2 3.05 1.37 3.59; H3 2.65 2.36 3.34; H4 3.26 1.35 4.68; H5 4.01 1.27 3.06; N6 2.08 0.36 3.20; C7 2.34 -0.94 3.50; C8 3.71 -1.43 3.88; H9 3.83 -2.49 3.65; H10 3.86 -1.30 4.97; H11 4.49 -0.86 3.36; N12 1.26 -1.72 3.50; C13 1.31 -3.11 3.89; H14 0.31 -3.55 3.80; H15 1.98 -3.70 3.23; H16 1.65 -3.25 4.93; C17 -2.25 0.15 2.48; H18 -1.61 1.00 2.21; C19 -1.89 -1.25 2.56; H20 -0.93 -1.71 2.30; C21 -3.07 -1.97 2.90; H22 -3.12 -3.05 3.04; C23 -4.13 -1.05 3.02; H24 -5.17 -1.30 3.26; C25 -3.63 0.25 2.78; H26 -4.20 1.18 2.84; C27 -1.59 0.09 5.58; H28 -2.57 -0.36 5.44; C29 -1.24 1.43 5.28; H30 -1.91 2.20 4.89; C31 0.14 1.60 5.56; H32 0.71 2.52 5.43; C33 0.64 0.36 6.03; H34 1.67 0.16 6.33; C35 -0.43 -0.57 6.04; H36 -0.37 -1.61 6.35; Sc(s) -3.35 -0.97 0.56; H(l) 2.21 -3.55 0.93; H(l) -1.75 2.96 0.93; H(l) 4.63 -2.60 0.94"}}, "notes": ["On the clean face's lowest proposed path DFT found no saddle, as it only falls towards the products, so there is no top to compare.", "In RPBE the reactant lies above the free molecule at this structure, so barriers and rates from that state mean little there."], "doubts": ["The barrier to getting through the layer from the gas has no estimate here, and may be what limits this step."], "run_times": ["a search for a fragment's layers with the learned potential PET-MAD (160 atoms): 3,886 s on 16 vCPUs (AMD EPYC).", "anneals by molecular dynamics, and relaxations with a learned potential, and not DFT (126 atoms): 134 s on one shared H100.", "relaxations with a learned potential, and not DFT (126 atoms): 1 s on one shared H100.", "rev-vdW-DF2 relaxation of a slab in our DFT code, 5 runs (126 atoms): 63 to 142 s each on 16 vCPUs (AMD EPYC, Intel Xeon).", "rev-vdW-DF2 single point on a slab in our DFT code, with a search for lower electronic states, 4 runs (126 to 162 atoms): 46 to 508 s each on 16 vCPUs (AMD EPYC, Intel Xeon).", "a search for a fragment's poses with the learned potential PET-MAD (148 atoms): 2,035 s on 16 vCPUs (AMD EPYC).", "a search for a step's saddles with the learned potential PET-MAD, 2 runs (148 to 162 atoms): 3,644 to 4,491 s each on 16 vCPUs (AMD EPYC).", "a search for a fragment's poses among spectators with the learned potential PET-MAD (162 atoms): 736 s on 16 vCPUs (AMD EPYC).", "rev-vdW-DF2 search for a saddle and its ends in our DFT code, with the learned potential PET-MAD choosing the steps (162 atoms): 2,713 s on 16 vCPUs (AMD EPYC).", "r²SCAN+rVV10 single point on a slab in our DFT code, with a search for lower electronic states, 2 runs (126 to 162 atoms): 144 to 152 s each on 16 vCPUs (AMD EPYC).", "optB88-vdW single point on a slab in our DFT code, with a search for lower electronic states, 2 runs (126 to 162 atoms): 50 to 81 s each on 16 vCPUs (Intel Xeon).", "RPBE single point on a slab in our DFT code, with a search for lower electronic states, 2 runs (126 to 162 atoms): 40 to 60 s each on 16 vCPUs (AMD EPYC, Intel Xeon).", "rev-vdW-DF2 force constants of an adsorbate by finite differences in our DFT code, 6 runs (162 atoms): 923 to 3,041 s each on 16 vCPUs (AMD EPYC, Intel Xeon)."]}